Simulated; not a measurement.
{"formula": "Ca2FeO3Cl", "space_group": "P4/nmm", "property": "orbital make-up of the electronic states", "method": {"name": "r²SCAN+U (U = 2.5 eV on Fe), with Löwdin's projections of the states", "program": "our DFT code", "known_error": "In our tests on eleven compounds of Cr to Ni, VASP's U, which acts on other orbitals than our DFT code's, gave the d states 1 to 9 points more of the valence edge, in one made the lowest empty state another band's, and moved the d states' centre up by up to 0.4 eV and the anion's p down by up to 0.6 in the five where those were compared, while another choice of orbitals often changes a share by 10 to 60% of itself."}, "notes": ["Our DFT code projects the states on free atoms' orbitals, made orthogonal by Löwdin's method, and our own script averages over energy, so counts and shares are approximate.", "A shell's centre is the mean energy of the middle 80% of its filled states, over all its element's atoms, and its marks are the means around their 10% and 90% points. Its count includes its share of the bonds, so a formally empty shell has one too.", "What a shell has below the lowest energy that is counted, as in the 2s bands of N, O and F, is left out, so its count can be short.", "Energies are from the valence-band top, and states are counted down to −12 eV. A shell may have gaps between its marks, so its centre is a mean and needn't be a level. Weight in a distant band can pull a mark far out, and the centre too.", "The U lowers the filled states of the shell that it acts on and raises the empty ones, so these figures depend on its size.", "The shares of the highest filled and the lowest empty state are means over any states that are degenerate with them. Those within 0.3 eV can differ, since a flatter band nearby can outweigh that state.", "The rest of the states lies in shells that aren't named, such as most elements' outer s, or in no orbital, as between the atoms. Most metals' empty p shells aren't projected on, so their neighbours' counts and shares take in part of that weight.", "The empty d shell of Ca is projected on for the shares, and not for the counts.", "The d shell of Ca is wide enough to take in part of the neighbours' states, so its weight in the filled states can be too high.", "The remaining notes are on the crystal's structure and ground state.", "In our tests on oxides, the gap in r²SCAN with a U missed measured ones by 0.5 eV on average, and was about as often too wide as too narrow.", "r²SCAN+U can choose the wrong magnetic order, or give one to a crystal that really has none."], "structure": {"origin_choice": 2, "cell": {"a": 3.831, "c": 13.763}, "sites": [["Ca", "2c", 0.25, 0.25, 0.0934], ["Ca", "2c", 0.25, 0.25, 0.3376], ["Fe", "2c", 0.25, 0.25, 0.7945], ["O", "2c", 0.25, 0.25, 0.932], ["O", "4f", 0.75, 0.25, 0.2302], ["Cl", "2c", 0.25, 0.25, 0.5791]], "relaxed_in": "r²SCAN+U (U = 2.5 eV on Fe)", "starting_structure": "a measured one from the Crystallography Open Database"}, "values": {"filled_shells": {"Fe 3d": {"electrons_per_atom": 5.7, "centre_eV": -5.31, "lower_mark_eV": -6.6, "upper_mark_eV": -1.3}, "O 2p": {"electrons_per_atom": 5.3, "centre_eV": -2.54, "lower_mark_eV": -5.2, "upper_mark_eV": -0.9}, "Cl 3p": {"electrons_per_atom": 5.7, "centre_eV": -2.98, "lower_mark_eV": -4.2, "upper_mark_eV": -1.9}}, "shares_within_0.3_eV_of_the_valence_band_top_percent": {"O 2p": 64, "Fe 3d": 29, "Cl 3p": 1, "Ca 3d": 1, "the rest": 4}, "shares_within_0.3_eV_of_the_conduction_band_bottom_percent": {"Fe 3d": 84, "O 2p": 11, "Ca 3d": 3, "the rest": 2}, "shares_of_the_highest_filled_state_percent": {"O 2p": 69, "Fe 3d": 27, "Cl 3p": 1, "the rest": 3}, "shares_of_the_lowest_empty_state_percent": {"Fe 3d": 82, "O 2p": 11, "Ca 3d": 6, "the rest": 1}}, "ground_state": {"method": "r²SCAN+U", "program": "our DFT code", "energy_above_hull_meV_per_atom": 6, "magnetic_order": "antiferromagnetic"}, "run_times": {"this_property": ["Our DFT code, r²SCAN+U single point with density of states, 2 runs (28 atoms, 75 k-points, 400-point k-mesh for the density of states, spin-polarised): 59 s to 1.7 min each on 16 vCPUs.", "Of these, the runs added for the analysis of the shells (methods run: r²SCAN+U) used 16 vCPU-minutes.", "Of these, the runs added for the analysis of the band edges (methods run: r²SCAN+U) used 28 vCPU-minutes.", "A calculation may also rest on runs that weren't added for it."]}}